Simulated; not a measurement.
{"formula": "Mg2SiO4", "space_group": "Cmc2_1", "property": "point defect", "of": {"defect": "O vacancy", "site": ["O", "4a", 0, 0.2946, 0.642]}, "method": {"name": "r²SCAN supercell at one k-point, searched from several starting structures in PBEsol, corrected for its size, and set against HSE06's band edges", "program": "VASP 6.6.1, with our DFT code for the band edges and the permittivity, and pydefect 0.10.1 for the correction", "known_error": "Seven anion vacancies' levels were 0.6 eV from measured ones on average; formation energies were 0.5 eV off for Schottky and Frenkel pairs, nearly all in halides, and a like calculation of neutral oxygen vacancies was 0.8 eV off."}, "notes": ["The remaining notes are on the crystal's structure and ground state.", "The gap in r²SCAN is typically 20 to 30% too narrow, by our tests."], "caution": "Some of these results are doubtful; see the notes after them.", "structure": {"cell": {"a": 2.765, "b": 9.376, "c": 9.366}, "sites": [["Mg", "4a", 0, 0.1091, 0], ["Mg", "4a", 0, 0.3613, 0.169], ["Si", "4a", 0, 0.373, 0.8143], ["O", "4a", 0, 0.0061, 0.253], ["O", "4a", 0, 0.2477, 0.361], ["O", "4a", 0, 0.2946, 0.642], ["O", "4a", 0, 0.4548, 0.9776]], "relaxed_in": "r²SCAN", "starting_structure": "a calculated one from the Materials Project"}, "values": {"host_band_gap_eV": 6.74, "stable_charges": [2, 1, 0], "further_charges_may_be_stable": true, "transition_levels": [{"charges": "+2/+1", "above_valence_band_eV": 3.79, "below_conduction_band_eV": 2.96}, {"charges": "+1/0", "above_valence_band_eV": 4.06, "below_conduction_band_eV": 2.68}], "formation_energy_with_fermi_level_at_valence_band_top_eV": {"+2": -5.45, "+1": -1.66, "0": 2.4}, "formation_energy_with_fermi_level_in_mid_gap_eV": 1.29, "growth_for_these_energies": {"favours_the_defect": "most", "chemical_potentials_from_elements_at_0_K_eV": {"O": -4.66}, "in_equilibrium_with": ["the phases into which the crystal would decompose, in its place", "elemental Si", "solid Mg₁₄Si₅O₂₄", "solid MgSiO₃ from the Materials Project"]}, "opposite_growth": {"chemical_potentials_from_elements_at_0_K_eV": {"O": -1.1}, "in_equilibrium_with": ["the phases into which the crystal would decompose, in its place", "O₂ gas at 1000 K and 1 bar"], "adds_to_formation_energy_eV": 3.56}, "unpaired_electrons": {"+2": 0, "+1": 1, "0": 0}, "capture_of_a_carrier": {"charge_before": 1, "captures": "hole", "zero_phonon_line_eV": 3.79, "relaxation_energy_eV": 1.75, "mean_phonon_energy_meV": 69, "huang_rhys_factor": 25.3, "classical_barrier_to_nonradiative_capture_eV": 0.59, "emission_peak_if_radiative_eV": 2.04, "emission_width_at_300_K_eV": 0.88}}, "ground_state": {"method": "r²SCAN", "program": "our DFT code", "energy_above_hull_meV_per_atom": 208, "magnetic_order": "none"}, "notes_on_the_results": {"notes": ["Charges from +2 to 0 were calculated, in a supercell of 112 atoms whose images lie 10.9 Å apart. There, at one mean-value k-point, away from Γ, VASP relaxed eight defect structures with PBEsol, and then, with r²SCAN, the best at each charge that the defect held. A relaxation stops, often at its first step in the second functional, once it is predicted to gain under 4 meV more in the first or 8 meV in the second, and that gain is counted. One that runs out of steps may have up to 50 meV left. The size correction (after Kumagai and Oba) uses a static permittivity of 10.6 to 18.4 by axis. Of three sites it is on the one that is lowest at a charge of +2, by 0.22 and 0.73 eV in PBEsol. Its other charges were started only there, and on another site its levels may differ. Of the four sites that O has, only three were calculated.", "Aligned by the mean electrostatic potential, HSE06's valence-band top lies 0.91 eV below r²SCAN's, and its conduction-band bottom 0.12 eV above r²SCAN's, whose gap is 5.71 eV with the supercell's settings. Unless it is said below, a deep level stays put while those edges move, so its depth changes by that edge's shift.", "At a charge of +2, its nearest Si (at first 1.77 Å away) moves about 0.25 Å outwards, and its 4 nearest Mg (at first 2.03 to 2.12 Å away) move about 0.2 Å outwards. At a charge of +1, with one unpaired electron and 62% of the atoms' spin on one Si and five O, its nearest Si (at first 1.77 Å away) moves about 0.1 Å outwards, and its 4 nearest Mg (at first 2.03 to 2.12 Å away) move about 0.1 Å outwards. At a charge of 0, its nearest Si (at first 1.77 Å away) moves about 0.1 Å inwards, and its 4 nearest Mg (at first 2.03 to 2.12 Å away) move by under 0.05 Å on average.", "Lower forms of this crystal don't count as competing phases. So where a listed phase is only such a form with defects in it, as judged by its atoms' distances to their neighbours, its energy is raised by this crystal's height above that form. These energies put the crystal 180 meV per atom above its competing phases of other formulas, so it is taken as level with them, which narrows the chemical potentials' range or fixes them.", "At a charge of +1 the defect can capture a hole from the valence-band top, which frees 3.79 eV. The atoms then move, by 2.0 amu^½ Å in mass-weighted distance, and give 1.75 eV to phonons, so the emission peaks at 2.04 eV. Of that relaxation, 0.54 eV is the correction for the cell's size, mostly for the ions' polarisation beyond it. The motion and its forces are only those within the cell. By the forces that set off that motion, the phonons' mean energy is 69 meV, and so the Huang–Rhys factor is 25. That makes the band 0.82 eV wide at half its height in the cold, and 0.88 eV at 300 K. The two states' parabolas cross 0.59 eV up, which is the classical barrier to capture without light. Any error in HSE06's gap passes into these energies. Stiff modes rule the phonons' mean energy, so the Huang–Rhys factor is a lower bound. The hole is taken from its band's edge, though by this method it first traps itself in this crystal, by 0.96 eV, which would lower the zero-phonon line by as much. In our tests in GaN, this method's emission peaks were 0.15 to 0.9 eV too low.", "No run was made at a negative charge, since the search stops where PBEsol shows no level of the defect's own for more electrons, so such a state isn't ruled out.", "O₂ is taken as no richer than at 1000 K and 1 bar, and all else is at 0 K. With the Fermi level less than 2.72 eV above the valence-band top its energy is below zero, so it would form until it had pushed the Fermi level back. No growth is in equilibrium with so unstable a crystal. Its own atoms' chemical potentials are on average 0.18 eV higher than those that are used, and one element's may be many times that, which would shift the formation energies, but not the levels.", "HSE06 often makes so wide a gap too narrow, by a few tenths of an eV or, in the widest, by over 2 eV, so levels may lie further from one edge or both than is given, and one just inside the true gap may be missed. The edges' error also passes into the formation energies of charged states, and of those with a shallow or localised carrier.", "The remaining notes are on the crystal's structure and ground state.", "The crystal lies 208 meV per atom above another structure of this formula, a measured one (COD 9014297) in space group Pnma."]}, "run_times": {"this_property": ["Our DFT code, r²SCAN single point (14 atoms, 80 k-points): 11 s on 4 vCPUs (AMD EPYC).", "Our DFT code, HSE06 single point with band energies (14 atoms, 40 k-points, bands at 1 k-point): 22 s on 16 vCPUs (AMD EPYC).", "Our DFT code, r²SCAN single point with band energies (14 atoms, 225 k-points, bands at 4 k-points): 17 s on 4 vCPUs (AMD EPYC).", "Our DFT code, r²SCAN DFPT Γ-point phonons, permittivity and Born charges with their ground state (14 atoms, 80 k-points, further k-points of its own for the field's response): 29 s on 16 vCPUs (AMD EPYC).", "pydefect, finite-size charge corrections, 10 runs: 2 to 3 s each on 4 vCPUs (AMD EPYC), summing to 21 s.", "Its runs, timed or not, include those on the perfect crystal, and any on an element, but not those behind its hull of competing phases."]}}